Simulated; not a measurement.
{"formula": "Sc3AuN", "space_group": "R-3c", "property": "plasma frequency and Fermi velocity", "method": {"name": "r²SCAN", "program": "The DFT code and BoltzTraP2 26.3.1", "known_error": "In our tests on 28 metals, its plasma frequencies missed the measured ones by 13% in the median and were mostly too high, most of all in the magnets Fe and FeSn, at 1.7 and 2.6 times the measured."}, "notes": ["BoltzTraP2 interpolated the bands from 344 irreducible k-points. The sums over the Fermi surface are at 300 K, without spin–orbit coupling. The plasma frequency is Drude's, unscreened. All electrons are taken to have one mean free path λ, which isn't calculated. Correlations that make electrons heavier are left out."], "values": {"plasma_frequency_eV": 2.86, "rms_fermi_velocity_1e5_m_per_s": 2.62, "resistivity_times_mean_free_path_1e-16_ohm_m2": 18.1, "lowest_plasma_frequency_eV": 2.68, "highest_plasma_frequency_eV": 3.2, "resistivity_times_mean_free_path_along_best_axis_1e-16_ohm_m2": 14.7, "resistivity_times_mean_free_path_along_worst_axis_1e-16_ohm_m2": 20.4}, "structure": {"cell": {"a": 6.207, "c": 15.136}, "sites": [["Sc", "18e", 0.4432, 0, 0.25], ["Au", "6a", 0, 0, 0.25], ["N", "6b", 0, 0, 0]], "relaxed_in": "r²SCAN", "starting_structure": "a calculated one from the Alexandria database"}, "ground_state": {"method": "r²SCAN", "program": "dft", "energy_above_hull_meV_per_atom": 0, "magnetic_order": "none"}, "notes_on_the_results": {"notes": ["The plasma frequency is 2.68 eV in the ab plane and 3.20 along c, with a root mean square of 2.86. On their own k-mesh, these sums have 0.77 states per eV and atom at the Fermi level.", "The resistivity times λ is 20.4 × 10⁻¹⁶ Ω m² in the ab plane and 14.7 along c, with a harmonic mean of 18.1."]}, "run_times": {"this_property": ["r²SCAN single point with band energies (10 atoms, 7×7×7 k-mesh, bands at 49 k-points): 29 s on 4 vCPUs (Intel Xeon).", "r²SCAN single point with band energies, 4 runs (10 atoms, 7×7×7 k-mesh): from 6 s (bands at 146 k-points) to 24 s (bands at 320 k-points) on 16 vCPUs, summing to 49 s.", "BoltzTraP2, band interpolation and Boltzmann transport, 3 runs (10 atoms, 7 bands): from 3 s (49 irreducible k-points) to 3 s (344 irreducible k-points) on 4 vCPUs (Intel Xeon), summing to 9 s.", "Together these used 16 vCPU-minutes."]}}